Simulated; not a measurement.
{"formula": "C19H11Cl2F3N4O", "space_group": "Cc", "property": "relaxed structure and formation energy", "method": {"name": "r²SCAN+rVV10", "program": "dft", "known_error": "On molecular and organic crystals with hydrogen in our tests, none with a Hubbard U, it put 14 formation energies 0.1 eV per atom below their measured enthalpies, and made volumes 5% too small, on average. Its competing phases and elements may have used any of our builds. Put on one zero, their energies agreed within 0.13 meV per atom in nine of ten, but about one magnetic run in fifty ended in another state."}, "notes": ["The hull is built from a list of measured and predicted phases of these elements, in the same method. Most of those were relaxed by a learned potential and then loosely by DFT, which in a few left the potential's cell as it was.", "The formation energy leaves out zero-point energy, which matters with so much hydrogen, and in our tests those of compounds rich in N–H bonds lay 0.06 to 0.19 eV per atom below their measured enthalpies.", "The cohesive energy is relative to free atoms, and not to free molecules.", "An organic compound can lie far above the hull and still keep, since its bonds change only over high barriers.", "The groups are judged by their atoms' distances, and leave out bonds to metals.", "A label such as C1 counts that element's sites, in the structure's order.", "The formation energy is relative to graphite, H₂ molecules, O₂ molecules, N₂ molecules, Cl₂ molecules and F₂ molecules.", "Our list of phases has no other structure of this formula, so none was compared.", "In a crystal of molecules, the gap in r²SCAN+rVV10 was typically 35 to 45% narrower than by G₀W₀ in our tests."], "values": {"formation_energy_eV_per_atom": -0.195, "energy_above_hull_meV_per_atom": 327, "cohesive_energy_eV_per_atom": 5.18, "band_gap_eV": 3.62, "gap_is_direct": true, "least_direct_gap_eV": 3.62, "density_g_per_cm3": 1.62, "volume_Å3_per_atom": 11.26, "magnetic_order": "none", "covalent_groups_of_non_metals_per_formula_unit": {"C19H11Cl2F3N4O": 1}, "dimensions_of_bonding": 0, "is_polar": true, "nearest_neighbours_Å": {"H–N": 1.02, "C–H": 1.07, "C–N": 1.16, "C–O": 1.22, "C–F": 1.34, "N–N": 1.35, "C–C": 1.38, "C–Cl": 1.72}, "neighbours": {"C1 and C16": "3 C at 1.38 to 1.51 Å", "C2, C3, C8, C10, C11, C12, C13 and C14": "1 H at 1.07 to 1.08 Å and 2 C at 1.38 to 1.41 Å (C–C–C 104 to 121°)", "C4 and C5": "2 C at 1.38 to 1.40 Å (121° apart) and 1 Cl at 1.72 Å", "C6": "2 N at 1.37 and 1.38 Å and 1 C at 1.38 Å", "C7 and C9": "2 C at 1.39 to 1.42 Å and 1 N at 1.34 to 1.42 Å", "C15": "1 N at 1.16 Å and 1 C at 1.42 Å (N–C–C 175°)", "C17": "2 H at 1.09 Å (108° apart) and 2 C at 1.51 Å (C–C–C 111°)", "C18": "1 O at 1.22 Å, 1 N at 1.37 Å and 1 C at 1.51 Å", "C19": "3 F (1 at 1.34 and 2 at 1.35 Å) and 1 C at 1.50 Å", "H1, H2, H3, H4, H5, H6, H7, H8, H9 and H11": "1 C at 1.07 to 1.09 Å", "H10": "1 N at 1.02 Å, facing 1 N at 2.08 Å (N–H···N 167°)", "O": "1 C at 1.22 Å", "N1": "1 N at 1.35 Å and 2 C at 1.37 and 1.42 Å", "N2": "1 C at 1.34 Å and 1 N at 1.35 Å (C–N–N 103°)", "N3": "1 C at 1.16 Å", "N4": "1 H at 1.02 Å and 2 C at 1.37 and 1.38 Å (C–N–C 123°)", "Cl1 and Cl2": "1 C at 1.72 Å", "F1, F2 and F3": "1 C at 1.34 to 1.35 Å"}, "lowest_mixture_of_other_formulas": [{"formula": "C", "share_of_atoms": 0.455}, {"formula": "NH4Cl", "space_group": "P-43m", "share_of_atoms": 0.3, "formation_energy_eV_per_atom": -0.706, "structure_is_from": "the Materials Project"}, {"formula": "NH4(HF)3F", "space_group": "R3c", "share_of_atoms": 0.129, "formation_energy_eV_per_atom": -1.365, "structure_is_from": "the Materials Project"}, {"formula": "CF4", "space_group": "C2/c", "share_of_atoms": 0.04, "formation_energy_eV_per_atom": -2.036, "structure_is_from": "the Materials Project"}, {"formula": "N2", "space_group": "P4_2/mnm", "share_of_atoms": 0.039, "formation_energy_eV_per_atom": -0.047, "structure_is_from": "the Materials Project"}, {"formula": "CO2", "space_group": "Pa-3", "share_of_atoms": 0.037, "formation_energy_eV_per_atom": -1.384, "structure_is_from": "the Materials Project"}], "energy_above_that_mixture_meV_per_atom": 327}, "structure": {"cell": {"a": 15.064, "b": 8.359, "c": 14.31, "beta": 90.98}, "sites": [["C", "4a", 0, -0.0107, 0], ["C", "4a", 0.0068, 0.1362, 0.0451], ["C", "4a", 0.0374, 0.0382, 0.4137], ["C", "4a", 0.051, 0.2591, 0.0004], ["C", "4a", 0.0812, 0.086, 0.8702], ["C", "4a", 0.0865, 0.4795, 0.8146], ["C", "4a", 0.0884, 0.2356, 0.9125], ["C", "4a", 0.1501, 0.4116, 0.2875], ["C", "4a", 0.2295, 0.4736, 0.3265], ["C", "4a", 0.2477, 0.1334, 0.4869], ["C", "4a", 0.2628, 0.2667, 0.5432], ["C", "4a", 0.2651, 0.019, 0.0215], ["C", "4a", 0.2954, 0.2474, 0.6339], ["C", "4a", 0.2972, 0.0379, 0.1126], ["C", "4a", 0.3141, 0.4011, 0.3203], ["C", "4a", 0.3124, 0.0949, 0.6694], ["C", "4a", 0.3473, 0.0733, 0.7679], ["C", "4a", 0.4462, 0.1012, 0.7728], ["C", "4a", 0.4492, 0.3559, 0.0448], ["H", "4a", 0.0302, 0.1514, 0.378], ["H", "4a", 0.1405, 0.3055, 0.2463], ["H", "4a", 0.2221, 0.1484, 0.4162], ["H", "4a", 0.2492, 0.3859, 0.5169], ["H", "4a", 0.2546, 0.1237, 0.978], ["H", "4a", 0.3074, 0.3509, 0.6779], ["H", "4a", 0.3106, 0.1567, 0.1399], ["H", "4a", 0.3178, 0.1627, 0.8139], ["H", "4a", 0.3306, 0.0452, 0.2941], ["H", "4a", 0.4644, 0.1341, 0.3133], ["H", "4a", 0.4778, 0.3429, 0.6128], ["O", "4a", 0.4799, 0.2296, 0.7538], ["N", "4a", 0.1296, 0.3645, 0.866], ["N", "4a", 0.2177, 0.3903, 0.8743], ["N", "4a", 0.3799, 0.3314, 0.3134], ["N", "4a", 0.496, 0.0283, 0.3011], ["Cl", "4a", 0.0584, 0.4452, 0.0514], ["Cl", "4a", 0.1259, 0.0563, 0.7621], ["F", "4a", -0.0024, 0.2207, 0.6112], ["F", "4a", 0.3756, 0.4101, 0.0865], ["F", "4a", 0.4234, 0.2454, 0.9818]], "relaxed_in": "r²SCAN+rVV10", "before_relaxation": {"source": "a measured one from the Crystallography Open Database", "space_group": "Cc", "cell": {"a": 15.302, "b": 8.604, "c": 14.872, "beta": 90.25}, "sites": [["C", "4a", 0, 0.0028, 0], ["C", "4a", 0.0109, 0.1407, 0.0432], ["C", "4a", 0.0334, 0.0199, 0.4143], ["C", "4a", 0.0532, 0.2636, 0.0006], ["C", "4a", 0.0759, 0.1008, 0.8722], ["C", "4a", 0.0828, 0.4842, 0.819], ["C", "4a", 0.0849, 0.2434, 0.9138], ["C", "4a", 0.1451, 0.4122, 0.2941], ["C", "4a", 0.2226, 0.4701, 0.3314], ["C", "4a", 0.2473, 0.1185, 0.5004], ["C", "4a", 0.2606, 0.2554, 0.5532], ["C", "4a", 0.2659, 0.0243, 0.0347], ["C", "4a", 0.2924, 0.2378, 0.639], ["C", "4a", 0.2978, 0.0388, 0.1207], ["C", "4a", 0.3073, 0.3953, 0.3258], ["C", "4a", 0.312, 0.0916, 0.6745], ["C", "4a", 0.3461, 0.0729, 0.7693], ["C", "4a", 0.4441, 0.1025, 0.7757], ["C", "4a", 0.4536, 0.3698, 0.0423], ["H", "4a", 0.0272, 0.1154, 0.3857], ["H", "4a", 0.138, 0.3227, 0.2598], ["H", "4a", 0.2257, 0.1271, 0.4422], ["H", "4a", 0.2481, 0.3534, 0.5301], ["H", "4a", 0.2571, 0.1126, 0.9998], ["H", "4a", 0.3012, 0.3256, 0.6744], ["H", "4a", 0.3101, 0.1371, 0.1435], ["H", "4a", 0.3157, 0.1449, 0.8085], ["H", "4a", 0.3337, 0.0316, 0.2901], ["H", "4a", 0.4667, 0.1104, 0.3168], ["H", "4a", 0.4899, 0.3469, 0.6014], ["O", "4a", 0.4774, 0.2248, 0.7573], ["N", "4a", 0.1244, 0.3705, 0.8684], ["N", "4a", 0.2125, 0.3993, 0.8772], ["N", "4a", 0.3707, 0.3275, 0.3211], ["N", "4a", 0.493, 0.0241, 0.3059], ["Cl", "4a", 0.0646, 0.4411, 0.053], ["Cl", "4a", 0.1157, 0.0742, 0.7654], ["F", "4a", 0.0011, 0.2133, 0.593], ["F", "4a", 0.3914, 0.4129, 0.0902], ["F", "4a", 0.422, 0.2698, 0.9862]]}}, "measured": ["Measured at 298 K: a = 15.302 Å, b = 8.604 Å, c = 14.872 Å and β = 90.25° (Zhang et al., Acta Crystallographica E, 2005; COD 2207199). The relaxed volume is 8.0% smaller. In the measured cell, the relaxed fractional coordinates put the farthest atom 0.38 Å from its measured place. One C atom's 3 nearest F in the measured crystal lie at a mean of 1.27 Å, and in the relaxed one the same atoms lie at a mean of 1.35 Å. Either the calculation or the measurement may be at fault, since published coordinates are often much less sure than the cell."], "notes_on_the_results": {"notes": ["DFT reaches this structure both by itself and after a learned potential has taken the relaxation's first steps. No distortion of lower symmetry was looked for, except any that an order of spins or orbitals brings, so the crystal may be unstable against one.", "Its volume ends 8% smaller than in the measured structure from which it began. The calculation leaves out thermal and zero-point expansion.", "The strongest bonds, judged by their lengths, form separate C₁₉H₁₁ON₄Cl₂F₃ groups, and the shortest contact between those is H–N at 2.08 Å. Between atoms other than H it is Cl–F at 3.07 Å.", "No moments survive from a start with parallel spins.", "The band gap is direct, at the zone-boundary point k = (1, 0, 0). Here k is in the reciprocal axes of the conventional cell."]}, "run_times": {"relaxation_and_ground_state": ["The learned potential PET-MAD, first guess at the structure, which DFT may not use (80 atoms): 79 s on 4 vCPUs (AMD EPYC).", "r²SCAN+rVV10 single point, 2 runs (80 atoms, 16 k-points, spin-polarised): 32 to 49 s each on 16 vCPUs (Intel Xeon).", "r²SCAN+rVV10 relaxation, 3 runs (80 atoms): from 64 s (50 k-points, 2 steps) to 71 s (9 k-points, 14 steps) on 16 vCPUs (Intel Xeon), summing to 3.4 min.", "r²SCAN+rVV10 single point with band energies, 2 runs (80 atoms, 16 k-points, bands at 38 k-points): 60 to 92 s each on 16 vCPUs (Intel Xeon).", "Together these used 2.0 vCPU-hours."]}}